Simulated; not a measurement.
{"formula": "RbTbS2", "space_group": "R-3m", "property": "lattice thermal conductivity", "of": {"temperature_K": 300}, "method": {"name": "the phonons' Boltzmann equation with three-phonon, four-phonon and isotope scattering, and wave-like tunnelling between branches, on forces from r²SCAN+rVV10", "program": "Our DFT code, phono3py 4.13 and FourPhonon 1.3, with our own scripts for the force constants", "known_error": "In our test of r²SCAN near 300 K on 44 crystals that are bonded in three dimensions, it lay typically 13% above single crystals' measured values and 50% above polycrystals', and one in ten was off by a factor of 2."}, "notes": ["The conductivity is a mean over directions, for the perfect lattice as it is at 0 K, whether or not that survives to this temperature.", "The force constants were fitted to the forces in 108 randomly displaced supercells, with Born charges found by perturbation theory in our DFT code with r²SCAN.", "The strongest bonds set the cubic forces' share, which says little of a loosely held atom.", "The carriers' medians are weighted by the heat that each mode carries, and that of the free path needn't be the product of the other two. These medians follow whichever modes still carry the heat, so more scattering can raise them.", "Branches are counted from the lowest at each wavevector.", "The phonons' mesh has 3,969 wavevectors, and a listed mode's share of the heat is that of all its equivalent wavevectors together. The modes nearest Γ also stand for the longer waves that the mesh misses, so their shares, and those of the lowest frequencies, depend on the mesh.", "Tunnelling between branches is in the conductivity, and is left out of the shares of the heat and of the medians.", "The grains' walls are taken to scatter every phonon. The values by axis within one grain include tunnelling.", "The 4f levels of Tb, which scatter phonons and hold heat in a real crystal, are left out.", "Wavevectors q are in the reciprocal axes of the conventional cell.", "Our tests of these vibrations against measurement had no crystal with a partly filled 4f shell in the core.", "The remaining notes are on the crystal's structure and ground state.", "Tb is calculated as trivalent, with its 4f electrons held in the core, so their moment and levels are left out. Its PAW file is pslibrary's, regenerated with an added f projector that was set by agreement with VASP.", "The gap in r²SCAN+rVV10 is usually too narrow, but the 4f levels that are left out, above all Pr's and Tb's, can really lie inside a wide gap, and make the real one narrower still."], "values": {"conductivity_W_per_m_K": 4.5, "conductivity_by_axis_W_per_m_K": {"a": 5.3, "b": 5.3, "c": 3.0}, "isotopically_pure_conductivity_W_per_m_K": 4.6, "conductivity_in_100_nm_grains_W_per_m_K": 3.3, "conductivity_by_axis_within_one_100_nm_grain_W_per_m_K": {"a": 3.9, "b": 3.9, "c": 1.9}, "frequency_below_which_heat_is_carried_in_100_nm_grains_cm-1": {"50%": 65, "90%": 118}, "percent_of_heat_by_the_lowest_three_branches_in_100_nm_grains": 69, "lattice_thermal_diffusivity_mm2_per_s": 3.2, "isochoric_heat_capacity_MJ_per_m3_K": 1.44, "heat_carriers": {"median_free_path_nm": 27, "median_speed_km_per_s": 2.0, "median_lifetime_ps": 13, "percent_of_heat_capacity_that_carries_half_the_heat": 3.4}, "frequency_below_which_heat_is_carried_cm-1": {"50%": 57, "90%": 106}, "percent_of_heat_by_frequency_cm-1": {"0 to 20": 8, "20 to 40": 20, "40 to 60": 26, "60 to 80": 20, "80 to 100": 12, "100 to 120": 6, "120 to 140": 2, "140 to 160": 0, "160 to 180": 0, "180 to 200": 1, "over 200": 5}, "percent_of_heat_by_branch": {"1": 29, "2": 23, "3": 23, "4": 4, "5": 13, "6": 3, "7 to 12": 5}, "modes_that_carry_the_most_heat": [{"branch": 3, "at": "q = (1/21, 0, 0)", "equivalent_wavevectors": 6, "frequency_cm-1": 20, "speed_km_per_s": 4.6, "lifetime_ps": 53, "percent_of_heat": 2.6}, {"branch": 1, "at": "q = (0, 1/21, 1/3)", "equivalent_wavevectors": 6, "frequency_cm-1": 17, "speed_km_per_s": 2.6, "lifetime_ps": 140, "percent_of_heat": 2.0}, {"branch": 2, "at": "q = (1/21, 0, 1/3)", "equivalent_wavevectors": 6, "frequency_cm-1": 17, "speed_km_per_s": 2.6, "lifetime_ps": 120, "percent_of_heat": 1.9}, {"branch": 3, "at": "q = (0, 0, 1/3)", "equivalent_wavevectors": 2, "frequency_cm-1": 21, "speed_km_per_s": 4.2, "lifetime_ps": 100, "percent_of_heat": 1.7}, {"branch": 2, "at": "q = (1/21, 0, 0)", "equivalent_wavevectors": 6, "frequency_cm-1": 12, "speed_km_per_s": 2.8, "lifetime_ps": 76, "percent_of_heat": 1.4}, {"branch": 3, "at": "q = (1/21, 1/21, 0)", "equivalent_wavevectors": 6, "frequency_cm-1": 35, "speed_km_per_s": 4.3, "lifetime_ps": 36, "percent_of_heat": 1.2}, {"branch": 3, "at": "q = (0, 1/21, 1/3)", "equivalent_wavevectors": 6, "frequency_cm-1": 27, "speed_km_per_s": 4.0, "lifetime_ps": 34, "percent_of_heat": 1.2}, {"branch": 3, "at": "q = (0, 2/21, 1/3)", "equivalent_wavevectors": 6, "frequency_cm-1": 41, "speed_km_per_s": 3.9, "lifetime_ps": 40, "percent_of_heat": 1.0}], "heat_capacity_weighted_anharmonic_linewidth_percent_of_frequency": 1.6, "cubic_forces_at_classical_thermal_displacements_percent_of_harmonic": 20, "four_phonon_percent_of_heat_carrying_phonons_scattering": 11, "tunnelling_percent_of_conductivity": 2}, "structure": {"cell": {"a": 4.058, "c": 22.838}, "sites": [["Rb", "3a", 0, 0, 0], ["Tb", "3b", 0, 0, 0.5], ["S", "6c", 0, 0, 0.2315]], "relaxed_in": "r²SCAN+rVV10", "starting_structure": "a measured one from the Crystallography Open Database"}, "ground_state": {"method": "r²SCAN+rVV10", "program": "our DFT code", "energy_above_hull_meV_per_atom": 0, "magnetic_order_without_4f_moments": "none"}, "notes_on_the_results": {"notes": ["The conductivity would be 15% higher without four-phonon scattering, and 5% lower in the relaxation-time approximation.", "Our own correction for the longest sound waves, which phono3py's mesh samples poorly, gives 6% of the conductivity.", "By the fitted force constants, the lowest optical mode at Γ is 75 cm⁻¹, moving the atoms mostly perpendicular to c, with 70% of its kinetic energy on Rb and 29% on Tb; and the lowest mode of the waves that double the cell, at q = (0, 0, 3/2), is 41 cm⁻¹, moving the atoms mostly perpendicular to c, with 79% of its kinetic energy on Tb and 21% on S. A mode can be low because its atoms are heavy, so these shares needn't show which atom is held most loosely.", "A separate calculation of its harmonic spectrum, by frozen waves, found no imaginary mode at its own wavevectors."]}, "run_times": {"this_property": ["Drawing of randomly displaced supercells: 1 s on 4 vCPUs (AMD EPYC).", "Our DFT code, r²SCAN+rVV10 single point, 52 runs: from 6 s (32 atoms, 2×2×2 k-mesh) to 22 s (32 atoms, 24 k-points) on 16 vCPUs, summing to 9.2 min.", "Our DFT code, r²SCAN+rVV10 single point, 60 runs: from 10 s (16 atoms, 2×2×2 k-mesh) to 29 s (28 atoms, 8 k-points) on 4 vCPUs (AMD EPYC), summing to 17 min.", "Our DFT code, r²SCAN DFPT permittivity and Born charges with their ground state (4 atoms, 100 k-points, 240-point k-mesh for the field's response in a reduced basis, 1,400-point k-mesh for the sum of the electric susceptibility): 2.3 min on 4 vCPUs (AMD EPYC).", "phono3py and FourPhonon, phonon Boltzmann transport with three-phonon scattering and randomly sampled four-phonon processes, after a fit of force constants to given forces (4 atoms, 3,969 three-phonon q-points): 4.1 min on 16 vCPUs (AMD EPYC).", "Together these used 4.9 vCPU-hours."]}}